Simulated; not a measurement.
{"reaction": "Rh(allyl)(C2H4)2 → Rh(C2H4)2 + allyl", "what": "Loss of allyl from (allyl)bis(ethylene)rhodium as a radical, in the gas", "ligands": {"allyl": "allyl", "C2H4": "ethylene"}, "about": "Each species is calculated as one uncharged molecule in vacuum, in its lowest form found, whatever its form in a real solid, liquid or vapour. Molecules are chosen to fill series, and some have never been made.", "series": ["Loss of X from Rh(C2H4)2X as a radical, in the gas"], "method": {"program": "The DFT code, in Gaussian basis sets, with all electrons and scalar relativity (X2C).", "structures": "Shapes, conformers and spins were searched with the learned potential OrbMol-v2. The lowest few of each spin were then relaxed in PBE0-D3(BJ), which also gave the harmonic vibrations. That used x2c-TZVPPall on C and H, and the energies' basis on other atoms.", "energies": "Single points on those structures, each with a search for lower electronic states, in x2c-TZVPPall (quadruple zeta from K on) with added diffuse functions, and with no counterpoise correction. Open shells are unrestricted, and so is a singlet where that lowers it. Each species has the spin that is lowest in ωB97M-V, which is the main method. ωB97M(2) is a double hybrid. Its second-order term can fail badly for a partly filled d shell, above all in the first row.", "CCSD(T)": "On restricted Hartree–Fock orbitals, in x2c-TZVPPall, plus MP2's change on going to x2c-QZVPPall with added diffuse functions. Hf to Hg instead have cc-pwCVTZ-PP and cc-pwCVQZ-PP, with core potentials. The valence is correlated, with any shells just under it, and the rest is frozen. It isn't extrapolated to a complete basis. Where CCSD(T)'s reference wasn't Hartree–Fock's lowest determinant, both runs of MP2 kept that reference, by maximum overlap. ", "thermal_terms": "An ideal gas at 1 bar, of rigid rotors with PBE0-D3(BJ)'s unscaled harmonic vibrations. The entropy of modes under about 100 cm⁻¹ is damped by Grimme's formula. Only one conformer counts, so entropies and free energies of floppy molecules are rough. All the methods share these terms, and the spin–orbit shift.", "charges_and_bond_orders": "Intrinsic charges and spin populations come from the DFT code's own form of intrinsic atomic orbitals, and bond orders are Wiberg–Mayer indices in similar orbitals.", "spin_orbit_coupling": "Its shift is that of self-consistent two-component PBE0, in a triple-zeta basis with spin–orbit core potentials on heavy atoms. A light degenerate radical has its first-order lowering instead, and a free F, Cl or Br atom has its hydride's shift plus that lowering (an atom's from the DFT code's built-in PBE atom)."}, "check_against_measurements": "This reaction counts as unchecked, as the check had too few cases like it. On 30 measured transition metals' bond enthalpies (nearly all to F, Cl or methyl, and none of them to Zr or Hf), ωB97M-V is off by a mean of 18 kJ/mol (4.8%), and passes the marks that were set beforehand.", "check_of_the_search": "Of 139 random reactions that were searched again, with 2.5 times the effort and other random starts, 0 of 263 species and 2 of 32 saddles came out over 4 kJ/mol lower. The largest fall in a barrier was 41 kJ/mol (13%). The reaction enthalpies moved by a mean of 0.1 kJ/mol (0.04%). That leaves out 1 whose repeat hadn't ended.", "doubts": ["Some of these results are doubtful; see the notes after them."], "products_less_reactants": {"enthalpy_at_298_K_kJ_per_mol": {"ωB97M-V": 250.5, "PBE0-D3(BJ)": 249.0, "r²SCAN-D4": 255.6, "ωB97M(2)": 297.9, "CCSD(T)": 282.7}, "agreement": "The 5 values agree on its sign. They span 49 kJ/mol, or 19% of ωB97M-V's.", "its_parts_kJ_per_mol": {"ωB97M-V electronic energy": 267.3, "spin–orbit shift": -2.4, "PBE0-D3(BJ) zero-point energy": -18.8, "heating to 298 K": 4.5}, "PBE0-D3(BJ)_entropy_at_298_K_J_per_mol_K": 189, "ωB97M-V_Gibbs_energy_at_1_bar_kJ_per_mol": {"298 K": 194, "500 K": 156, "700 K": 118}, "D3(BJ)_dispersion's_part_of_PBE0's_value_kJ_per_mol": 20.4}, "the_broken_bond_in_PBE0-D3(BJ)": {"ligand": "allyl", "binds": "by 3 of its 3 possible donor atoms", "distances_Å": {"Rh–C": [2.133, 2.145, 2.169]}, "sum_of_those_bonds'_orders": 1.21, "ligand's_intrinsic_charge_e": -0.23, "ligand's_Bader_charge_e": -0.17, "electronic_energy_to_part_the_unrelaxed_fragments_kJ_per_mol": 352, "their_relaxation_afterwards_kJ_per_mol": {"the rest": -43, "the ligand": -42}}, "ceilings_on_the_rate": {"method": "A rough ceiling, as no path was searched: the equilibrium constant, times the rate at which the two products would rejoin if every collision of hard spheres 5 Å across did so, and at most kT/h. A barrier to rejoining, a change of spin or the need to line up makes the real rate lower, perhaps by powers of ten. It's the forward rate alone, in the high-pressure limit, so a small molecule at a reactor's pressure can be far slower, and a surface far faster. The rates aren't checked against measurements, and an error of 10 kJ/mol changes one 8-fold at 300 °C. The methods share their entropies, whose error can be tenfold too, and isn't in the spread.", "200 °C": {"log10_of_the_rate_per_s": {"ωB97M-V": -7.9, "PBE0-D3(BJ)": -7.8, "r²SCAN-D4": -8.5, "ωB97M(2)": -13.2, "CCSD(T)": -11.5}, "spread_across_methods_in_powers_of_ten": 5.4, "in_ωB97M-V": {"set_by": "the products' parting", "ΔH_kJ_per_mol": 250, "log10_of_the_prefactor_of_exp(−ΔH/RT)_per_s": 19.7}}, "300 °C": {"log10_of_the_rate_per_s": {"ωB97M-V": -3.2, "PBE0-D3(BJ)": -3.0, "r²SCAN-D4": -3.6, "ωB97M(2)": -7.5, "CCSD(T)": -6.1}, "spread_across_methods_in_powers_of_ten": 4.5, "in_ωB97M-V": {"set_by": "the products' parting", "ΔH_kJ_per_mol": 249, "log10_of_the_prefactor_of_exp(−ΔH/RT)_per_s": 19.6}}, "400 °C": {"log10_of_the_rate_per_s": {"ωB97M-V": 0.2, "PBE0-D3(BJ)": 0.3, "r²SCAN-D4": -0.2, "ωB97M(2)": -3.5, "CCSD(T)": -2.3}, "spread_across_methods_in_powers_of_ten": 3.8, "in_ωB97M-V": {"set_by": "the products' parting", "ΔH_kJ_per_mol": 248, "log10_of_the_prefactor_of_exp(−ΔH/RT)_per_s": 19.5}}}, "species": [{"species": "Rh(allyl)(C2H4)2", "name": "(allyl)bis(ethylene)rhodium", "formula": "C7H13Rh", "spin": "singlet", "spins_tried": ["singlet", "triplet"], "starts_relaxed": {"by the learned potential": 38, "by DFT, until clearly higher": 5}, "in_PBE0-D3(BJ)": {"bonds_to_the_centre": [{"ligand": "allyl", "count": 1, "binds": "by 3 of its 3 possible donor atoms", "distances_Å": {"Rh–C": [2.133, 2.145, 2.169]}, "sum_of_those_bonds'_orders": 1.21, "ligand's_intrinsic_charge_e": -0.23}, {"ligand": "C2H4", "count": 1, "binds": "by 2 of its 2 possible donor atoms", "distances_Å": {"Rh–C": [2.125, 2.166]}, "sum_of_those_bonds'_orders": 0.98, "ligand's_intrinsic_charge_e": -0.12}, {"ligand": "C2H4", "count": 1, "binds": "by 2 of its 2 possible donor atoms", "distances_Å": {"Rh–C": [2.144, 2.167]}, "sum_of_those_bonds'_orders": 0.86, "ligand's_intrinsic_charge_e": -0.18}], "angles_degrees": {"C2H4–Rh–C2H4": [104], "C2H4–Rh–allyl": [120, 134]}, "centre's_charge_e": {"intrinsic": 0.53, "Bader": 0.39}, "dipole_moment_D": 0.4, "highest_filled_level_eV": -5.79, "orbital_gap_eV": 5.14, "zero_point_energy_kJ_per_mol": 471.3, "entropy_at_298_K_J_per_mol_K": 408, "strongest_harmonic_infrared_bands_[cm⁻¹,km/mol]": [[363, 21], [382, 25], [1278, 29], [3133, 32], [3234, 33]], "atoms_Å": "Rh 0.000 0.000 0.000; C -0.962 1.769 -0.702; C -0.930 1.800 0.702; C 0.326 1.691 1.319; H -1.921 1.706 -1.206; H -0.173 2.252 -1.272; H -1.840 1.666 1.277; H 1.190 2.152 0.846; H 0.397 1.569 2.391; C -0.578 -1.001 -1.832; C -1.556 -1.167 -0.857; H 0.099 -1.810 -2.076; H -0.709 -0.259 -2.611; H -1.644 -2.101 -0.313; H -2.462 -0.573 -0.879; C 1.144 -1.784 0.329; C 1.336 -0.948 1.418; H 1.907 -1.849 -0.439; H 0.474 -2.634 0.393; H 0.802 -1.105 2.347; H 2.244 -0.361 1.502"}}, {"species": "Rh(C2H4)2", "name": "bis(ethylene)rhodium", "formula": "C4H8Rh", "spin": "doublet", "⟨S²⟩_in_ωB97M-V": 0.753, "starts_relaxed": {"by the learned potential": 32, "by DFT, until clearly higher": 3}, "in_PBE0-D3(BJ)": {"bonds_to_the_centre": [{"ligand": "C2H4", "count": 2, "binds": "by 2 of its 2 possible donor atoms", "distances_Å": {"Rh–C": [2.12, 2.123]}, "sum_of_those_bonds'_orders": 1.06, "ligand's_intrinsic_charge_e": -0.19}], "angles_degrees": {"C2H4–Rh–C2H4": [179]}, "centre's_charge_e": {"intrinsic": 0.38, "Bader": 0.32}, "centre's_intrinsic_spin_population": 0.98, "dipole_moment_D": 0.01, "highest_filled_level_eV": -5.44, "orbital_gap_eV": 3.18, "zero_point_energy_kJ_per_mol": 278.6, "entropy_at_298_K_J_per_mol_K": 340, "strongest_harmonic_infrared_bands_[cm⁻¹,km/mol]": [[394, 59], [947, 22], [1260, 86], [1540, 18], [3116, 16]], "atoms_Å": "Rh 0.000 0.000 0.000; C -0.716 1.284 1.532; C 0.011 0.250 2.105; H -1.801 1.257 1.521; H -0.268 2.264 1.394; H -0.496 -0.601 2.551; H 1.037 0.406 2.424; C -0.213 -1.165 -1.759; C 0.945 -0.405 -1.855; H -0.166 -2.213 -1.478; H -1.121 -0.856 -2.270; H 0.959 0.508 -2.441; H 1.915 -0.848 -1.650"}}, {"species": "allyl", "name": "allyl radical", "formula": "C3H5", "smiles": "[CH2]C=C", "spin": "doublet", "⟨S²⟩_in_ωB97M-V": 0.783}], "notes_on_the_results": {"doubts": ["ωB97M-V's reaction energy is 32 kJ/mol below CCSD(T)'s 299 (both electronic), so the main value is unsure.", "The reaction energy by ωB97M(2) lies 42 kJ/mol outside the range of ωB97M-V, PBE0-D3(BJ) and r²SCAN-D4. Either side may be wrong, as where one determinant describes a species badly.", "The DFT code warned of allyl in CCSD(T) (reference not lowest), so that method's value is less sure."]}, "run_times": ["search over shapes, conformers and spins, with the learned potential OrbMol-v2, 3 runs (8 to 21 atoms): 24 to 144 s each on 4 vCPUs (AMD EPYC, Intel Xeon).", "PBE0-D3(BJ) relaxations and vibrations, in the DFT code (21 atoms): 508 s on 8 vCPUs (AMD EPYC).", "single points in four functionals, with PBE0's charges and bond orders, in the DFT code (21 atoms): 310 s on 8 vCPUs (AMD EPYC).", "PBE0-D3(BJ) relaxations and vibrations, in the DFT code, 2 runs (8 to 13 atoms): 36 to 431 s each on 4 vCPUs (AMD EPYC).", "single points in four functionals, with PBE0's charges and bond orders, in the DFT code, 2 runs (8 to 13 atoms): 14 to 323 s each on 4 vCPUs (AMD EPYC).", "PBE0 single points without and with spin–orbit coupling, in the DFT code (21 atoms): 13 s on 8 vCPUs (AMD EPYC).", "CCSD(T) in a triple-zeta basis, and MP2 in a quadruple-zeta one, in the DFT code (21 atoms): 311 s on 32 vCPUs (AMD EPYC).", "PBE0 single points without and with spin–orbit coupling, in the DFT code, 2 runs (8 to 13 atoms): 6 to 83 s each on 4 vCPUs (AMD EPYC).", "CCSD(T) in a triple-zeta basis, and MP2 in a quadruple-zeta one, in the DFT code (13 atoms): 677 s on 16 vCPUs (AMD EPYC).", "CCSD(T) in a triple-zeta basis, and MP2 in a quadruple-zeta one, in the DFT code, 2 runs (8 atoms): 27 to 34 s each on 8 vCPUs (AMD EPYC).", "PBE0-D3(BJ) single points of the two unrelaxed fragments, in the DFT code (13 atoms): 13 s on 8 vCPUs (AMD EPYC)."]}